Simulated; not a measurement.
{"formula": "MgSiSe3", "space_group": "P2_1/c", "property": "band gap", "method": {"name": "HSE06, without phonons or spin–orbit coupling, but for the values that name the coupling", "program": "dft", "known_error": "In our tests on 150 semiconductors to which it gave 1 to 4 eV, HSE06 missed the measured gap by 0.3 eV on average, and was up to about 1 eV too narrow in ionic ones."}, "notes": ["HSE06's band edges were sought on its k-mesh, at points where the ground state's bands lie at or near their edges, and where its own levels pointed to a narrower gap. So a place that symmetry doesn't fix is usually taken from those bands, and is only rough.", "Coordinates of k are in the reciprocal axes of the conventional cell."], "structure": {"cell": {"a": 6.73, "b": 6.97, "c": 11.86, "beta": 113.36}, "sites": [["Mg", "4e", 0.2513, 0.152, 0.2311], ["Si", "4e", 0.1336, 0.6069, 0.1225], ["Se", "4e", 0.1204, -0.0046, 0.7979], ["Se", "4e", 0.2184, 0.1546, 0.5248], ["Se", "4e", 0.3786, 0.6652, 0.6407]], "relaxed_in": "r²SCAN+rVV10", "starting_structure": "a calculated one from the Alexandria database"}, "values": {"band_gap_eV": 2.77, "gap_type": "indirect", "valence_top_at": "zone-boundary point k = (0.5, 0, 0)", "conduction_bottom_at": "near k = (0, 0.24, 0)", "least_direct_gap_eV": 2.93, "least_direct_gap_at": "near k = (0.03, 0.18, −0.06)", "band_gap_with_spin_orbit_eV": 2.77}, "ground_state": {"method": "r²SCAN+rVV10", "program": "dft", "energy_above_hull_meV_per_atom": 94, "band_gap_eV": 2.23, "magnetic_order": "none"}, "notes_on_the_results": {"notes": ["Spin–orbit coupling doesn't change the gap in r²SCAN on this structure, and so is taken not to change HSE06's."]}, "run_times": {"this_property": ["HSE06 single point with band energies (20 atoms, 24 k-points, bands at 6 k-points): 30 s on 32 vCPUs (AMD EPYC).", "r²SCAN single point (20 atoms, 24 k-points): 18 s on 4 vCPUs (AMD EPYC).", "r²SCAN single point (20 atoms, 90 k-points): 12 s on 16 vCPUs (AMD EPYC).", "r²SCAN single point with band energies, 3 runs (20 atoms, 24 k-points): from 10 s (bands at 16 k-points) to 17 s (bands at 76 k-points) on 16 vCPUs (AMD EPYC), summing to 38 s.", "r²SCAN+SOC single point with band energies (20 atoms, 24 k-points, with a search for the band edges over many further k-points): 26 s on 16 vCPUs (AMD EPYC).", "Together these used 37 vCPU-minutes.", "Of these, the runs added for a study of the band edges with spin–orbit coupling (methods run: r²SCAN, r²SCAN+SOC) used 21 vCPU-minutes.", "A calculation may also rest on runs that weren't added for it."]}}